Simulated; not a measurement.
{"formula": "La4Ga2O9", "space_group": "P2_1/c", "property": "lattice thermal conductivity", "of": {"temperature_K": 300}, "method": {"name": "the phonons' Boltzmann equation with three-phonon, four-phonon and isotope scattering, and wave-like tunnelling between branches, on forces from r²SCAN", "program": "The DFT code, phono3py 4.13 and FourPhonon 1.3, with our own scripts for the force constants", "known_error": "In our test of r²SCAN near 300 K on 44 crystals that are bonded in three dimensions, it lay typically 13% above single crystals' measured values and 50% above polycrystals', and one in ten was off by a factor of 2."}, "notes": ["The conductivity is a mean over directions, for the perfect lattice as it is at 0 K, whether or not that survives to this temperature.", "The force constants were fitted to the forces in 70 randomly displaced supercells, with Born charges found by perturbation theory with r²SCAN.", "The strongest bonds set the cubic forces' share, which says little of a loosely held atom.", "The carriers' medians are weighted by the heat that each mode carries, and that of the free path needn't be the product of the other two. These medians follow whichever modes still carry the heat, so more scattering can raise them.", "Branches are counted from the lowest at each wavevector.", "The phonons' mesh has 45 wavevectors, and a listed mode's share of the heat is that of all its equivalent wavevectors together. The modes nearest Γ also stand for the longer waves that the mesh misses, so their shares, and those of the lowest frequencies, depend on the mesh.", "Tunnelling between branches is in the conductivity, and is left out of the shares of the heat and of the medians.", "The grains' walls are taken to scatter every phonon. The values by axis within one grain have the bulk crystal's tunnelling.", "An element's sites are numbered in the order in which the structure lists them.", "Wavevectors q are in the reciprocal axes of the conventional cell.", "The remaining notes are on the crystal's structure and ground state.", "The gap in r²SCAN is typically 20 to 30% too narrow, by our tests."], "values": {"conductivity_W_per_m_K": 1.7, "conductivity_by_axis_W_per_m_K": {"a": 1.9, "b": 1.5, "c": 1.7}, "isotopically_pure_conductivity_W_per_m_K": 1.7, "conductivity_in_100_nm_grains_W_per_m_K": 1.3, "conductivity_by_axis_within_one_100_nm_grain_W_per_m_K": {"a": 1.5, "b": 1.3, "c": 1.3}, "frequency_below_which_heat_is_carried_in_100_nm_grains_cm-1": {"50%": 44, "90%": 152}, "percent_of_heat_by_the_lowest_three_branches_in_100_nm_grains": 68, "lattice_thermal_diffusivity_mm2_per_s": 0.82, "isochoric_heat_capacity_MJ_per_m3_K": 2.08, "heat_carriers": {"median_free_path_nm": 28, "median_speed_km_per_s": 2.6, "median_lifetime_ps": 10, "percent_of_heat_capacity_that_carries_half_the_heat": 0.3}, "frequency_below_which_heat_is_carried_cm-1": {"50%": 38, "90%": 116}, "percent_of_heat_by_frequency_cm-1": {"0 to 40": 58, "40 to 60": 25, "60 to 80": 3, "80 to 100": 2, "100 to 120": 3, "120 to 140": 2, "140 to 160": 1, "160 to 180": 1, "180 to 200": 1, "over 200": 5}, "percent_of_heat_by_branch": {"1": 35, "2": 32, "3": 10, "4": 3, "5": 4, "6": 0, "7 to 180": 16}, "modes_that_carry_the_most_heat": [{"branch": 1, "at": "q = (1/5, 0, 0)", "equivalent_wavevectors": 2, "frequency_cm-1": 25, "speed_km_per_s": 2.8, "lifetime_ps": 53, "percent_of_heat": 10.4}, {"branch": 1, "at": "q = (0, 0, 1/3)", "equivalent_wavevectors": 2, "frequency_cm-1": 28, "speed_km_per_s": 2.6, "lifetime_ps": 43, "percent_of_heat": 9.3}, {"branch": 2, "at": "q = (0, 0, 1/3)", "equivalent_wavevectors": 2, "frequency_cm-1": 29, "speed_km_per_s": 2.8, "lifetime_ps": 24, "percent_of_heat": 5.8}, {"branch": 2, "at": "q = (0, 1/3, 0)", "equivalent_wavevectors": 2, "frequency_cm-1": 30, "speed_km_per_s": 2.9, "lifetime_ps": 18, "percent_of_heat": 5.0}, {"branch": 2, "at": "q = (1/5, 0, 0)", "equivalent_wavevectors": 2, "frequency_cm-1": 27, "speed_km_per_s": 3.0, "lifetime_ps": 20, "percent_of_heat": 4.6}, {"branch": 3, "at": "q = (1/5, 0, −1/3)", "equivalent_wavevectors": 2, "frequency_cm-1": 57, "speed_km_per_s": 4.5, "lifetime_ps": 7.3, "percent_of_heat": 4.4}, {"branch": 2, "at": "q = (1/5, 1/3, 0)", "equivalent_wavevectors": 4, "frequency_cm-1": 39, "speed_km_per_s": 2.6, "lifetime_ps": 11, "percent_of_heat": 3.8}, {"branch": 2, "at": "q = (1/5, 0, −1/3)", "equivalent_wavevectors": 2, "frequency_cm-1": 33, "speed_km_per_s": 2.9, "lifetime_ps": 15, "percent_of_heat": 3.7}], "heat_capacity_weighted_anharmonic_linewidth_percent_of_frequency": 4.0, "cubic_forces_at_classical_thermal_displacements_percent_of_harmonic": 16, "four_phonon_percent_of_heat_carrying_phonons_scattering": 14, "tunnelling_percent_of_conductivity": 30}, "structure": {"cell": {"a": 7.985, "b": 11.212, "c": 11.615, "beta": 109.49}, "sites": [["La", "4e", 0.0222, 0.0982, 0.2867], ["La", "4e", 0.1665, 0.6233, 0.5734], ["La", "4e", 0.336, 0.1242, 0.915], ["La", "4e", 0.4745, 0.5847, 0.1915], ["Ga", "4e", 0.1537, 0.1894, 0.6185], ["Ga", "4e", 0.2787, 0.6922, 0.8704], ["O", "4e", 0.0707, 0.0094, 0.8992], ["O", "4e", 0.0659, 0.7479, 0.883], ["O", "4e", 0.1369, 0.2281, 0.4626], ["O", "4e", 0.2039, 0.037, 0.6776], ["O", "4e", 0.2675, 0.7194, 0.2333], ["O", "4e", 0.2769, 0.5365, 0.8237], ["O", "4e", 0.285, 0.2182, 0.2487], ["O", "4e", 0.4246, 0.0017, 0.105], ["O", "4e", 0.4234, 0.7329, 0.0222]], "relaxed_in": "r²SCAN", "starting_structure": "a measured one from the Crystallography Open Database"}, "ground_state": {"method": "r²SCAN", "program": "dft", "energy_above_hull_meV_per_atom": 0, "magnetic_order": "none"}, "notes_on_the_results": {"notes": ["The conductivity would be 15% higher without four-phonon scattering, and unchanged in the relaxation-time approximation.", "Our own correction for the longest sound waves, which phono3py's mesh samples poorly, gives 20% of the conductivity.", "Tunnelling isn't calculated again for the mean values without four-phonon scattering, with one isotope of each element and in grains, but is held at 0.52 W/(m K).", "By the fitted force constants, the lowest optical mode at Γ is 65 cm⁻¹, with 61% of its kinetic energy on La (31% on La1 and 23% on La4), 25% on Ga (13% on Ga1 and 12% on Ga2) and 14% on O; and the lowest mode of the waves that double the cell, at q = (0, 0, 1/2), is 41 cm⁻¹, moving the atoms mostly along a, with 73% of its kinetic energy on La (20% on La2 and 18% on La3), 14% on O and 13% on Ga.", "A separate calculation of its harmonic spectrum, by frozen waves, found no imaginary mode at its own wavevectors."]}, "run_times": {"this_property": ["Drawing of randomly displaced supercells: 12 s on 4 vCPUs (AMD EPYC).", "r²SCAN single point, 74 runs: from 19 s (180 atoms, 1 k-point) to 4.7 min (300 atoms, 4 k-points) on 16 vCPUs (AMD EPYC), summing to 96 min.", "r²SCAN DFPT permittivity and Born charges with their ground state (60 atoms, 12 k-points, further k-points of its own for the field's response): 3.0 min on 16 vCPUs (Intel Xeon).", "phono3py and FourPhonon, phonon Boltzmann transport with three-phonon scattering and randomly sampled four-phonon processes, after a fit of force constants to given forces (60 atoms, 45 three-phonon q-points): 23 min on 32 vCPUs (Intel Xeon).", "Together these used 38 vCPU-hours."]}}